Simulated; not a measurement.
{"formula": "Mo2C", "space_group": "Pbcn", "property": "barrier to an atom's migration", "of": {"atom": "Mo", "mechanism": "vacancy", "path": "the easiest that leads in all three directions"}, "method": {"name": "r²SCAN in a supercell, on paths from nudged elastic bands in the learned potential PET-MAD", "program": "The DFT code, with UPET 0.3.1 and ASE 3.30 for the paths"}, "notes": ["The barrier is the least energy, above the lowest form of one isolated vacancy, at which the hops that were found join into one network in three directions. The energy to make the vacancy, its binding to other defects, and zero-point motion are left out.", "The supercell has 48 atoms and repeats every 9.3 Å, with the crystal's lattice held. The vacancy is neutral, since the crystal is a metal.", "The potential's own values and the size corrections come from structures that the learned potential PET-MAD relaxed and DFT didn't. The potential was trained on r²SCAN.", "Each energy has its own size correction, for the strain between the defect and its periodic copies, which the potential finds in a cell of 288 atoms.", "Fixed settings of the search for hops, unless a run says otherwise: BFGS relaxes the defect's forms to 0.015 eV/Å or for 150 steps, whichever comes first. A band starts with 5 to 9 images between its ends, and has springs of 1 eV/Å² and the improved tangent. FIRE moves it to 0.3 eV/Å or for 25 steps, and then, with its top image climbing and looser limits for the others, to 0.04 eV/Å or for 80 steps. A band that passes a resting place is split there. A top image that hasn't settled is then moved on its own, by BFGS. A hop is given up if its ends relax to other places, if over 0.12 eV/Å is left on its top image, or if an atom jumps over 2.2 Å between images. In a larger cell BFGS relaxes each form and saddle to 0.01 eV/Å or for 110 steps, with a saddle kept from moving along its band. Any band still running 120 minutes into the search is stopped, and so is any relaxation at 180 minutes.", "Fixed settings of DFT's correction of a hop: it takes up to 10 quasi-Newton steps, which start from the potential's force constants and move no atom over 0.2 Å. They end once the next is predicted to change the energy by under 0.02 eV, or 0.06 after the last that is allowed, and that change is added. A saddle whose first forces reach 0.15 eV/Å (rms) is also tested by a step off it, if any step is left."], "caution": "Some of these results are doubtful; see the notes after them.", "structure": {"cell": {"a": 4.721, "b": 6.053, "c": 5.211}, "sites": [["Mo", "8d", 0.2456, 0.1223, 0.0797], ["C", "4c", 0, 0.3778, 0.25]], "relaxed_in": "r²SCAN", "starting_structure": "a calculated one from the Materials Project"}, "values": {"barrier_in_all_three_directions_eV": 2.61, "hops_calculated_in_DFT": [{"between": "two Mo sites", "length_Å": 2.94, "saddle_above_the_lowest_form_eV": 2.39}, {"between": "two Mo sites", "length_Å": 2.92, "direction": "in the ac plane", "saddle_above_the_lowest_form_eV": 2.46}, {"between": "two Mo sites", "length_Å": 2.87, "saddle_above_the_lowest_form_eV": 2.61}], "neighbours_of_the_moving_atom": {"at_the_limiting_saddle": "6 C at 2.43 to 2.66 Å and 4 Mo at 2.66 to 2.70 Å", "nearest_other_atom_there": "Mo at 3.28 Å", "nearest_C_there_had_they_not_moved": "2.63 to 2.80 Å", "nearest_C_when_it_is_on_its_lattice_site": "3 at 2.10 to 2.13 Å"}, "size_correction_in_the_barrier_eV": -0.07, "by_the_learned_potential_alone": {"barrier_in_all_three_directions_eV": 2.36, "energies_along_the_limiting_hop_without_size_correction_eV": [0.0, 0.63, 1.71, 2.43, 1.75, 0.65, 0.02], "limiting_hop_bows_by_Å": 0.1}}, "ground_state": {"method": "r²SCAN", "program": "dft", "energy_above_hull_meV_per_atom": 0, "magnetic_order": "none"}, "notes_on_the_results": {"notes": ["On the potential's vacancy and saddle, r²SCAN found forces of 0.19 eV/Å (rms). Relaxing them in r²SCAN moved atoms by up to 0.07 Å. That took 1 step for the vacancy and 1 step for the saddle.", "The easiest path, which crosses the crystal along a, takes 2.39 eV, by a calculation that rests partly on structures which only the potential relaxed.", "In the supercell the potential has 2.29 eV for the saddle that limits its own easiest path, and on the same structures, with no atom moved, a second potential, PET-OMat, has 2.26 eV.", "The search follows a limited number of forms and hops, and can miss a lower path. Of 12 candidate hops, 7 were followed to a saddle."]}, "run_times": {"this_property": ["The learned potential PET-MAD, relaxations and nudged elastic bands for a vacancy's hops (47 atoms, at least 7 paths, minima and saddles relaxed again with 287 atoms): 3.2 min on 16 vCPUs (Intel Xeon).", "The learned potential PET-MAD, finite-difference Hessian to precondition DFT's steps, 4 runs (47 atoms): 29 to 32 s each on 4 vCPUs (AMD EPYC), summing to 2.0 min.", "r²SCAN single point, 15 runs (47 atoms, 96 k-points): 44 s to 1.7 min each on 16 vCPUs (AMD EPYC), summing to 18 min.", "Together these used 5.9 vCPU-hours."]}}